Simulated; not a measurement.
{"formula": "ZnIn2SeS3", "space_group": "P2/m", "property": "surface energy and band edges", "of": {"face": "(0 0 1)", "termination": "Se, with S at 0.08 Å beneath it as cut"}, "method": {"name": "r²SCAN+rVV10 on a slab, with HSE06 for the band edges that are marked so", "program": "dft", "known_error": "In our tests on ten faces, ionisation energies were on average 0.4 eV off in HSE06 and 0.8 in r²SCAN, and up to 1.1 and 1.7 too low (MgO), and seven faces' affinities 0.3 and 0.4 eV off on average, and up to 0.9 and 1.2; the surface energy is untested."}, "notes": ["Layers, chains or molecules can stay where the learned potential left them, with forces under the limit, so the outer atoms' moves are unsure.", "The cut breaks no bond between nearest neighbours.", "The slab is bare and stoichiometric. A learned potential (PET-OMat) chose its cut and starting positions, from which r²SCAN+rVV10 relaxed it, with its middle held. A reconstruction may have been missed.", "The remaining notes are on the crystal's structure and ground state.", "The gap in r²SCAN+rVV10 is typically 20 to 30% too narrow, by our tests."], "structure": {"cell": {"a": 6.767, "b": 3.913, "c": 12.746, "beta": 99.95}, "sites": [["Zn", "2m", 0.235, 0, 0.7049], ["In", "1a", 0, 0, 0], ["In", "1e", 0.5, 0.5, 0], ["In", "2n", 0.2733, 0.5, 0.3124], ["Se", "2n", 0.3521, 0.5, 0.6216], ["S", "2m", 0.1041, 0, 0.3719], ["S", "2m", 0.2969, 0, 0.8918], ["S", "2n", 0.2013, 0.5, 0.1094]], "relaxed_in": "r²SCAN+rVV10", "starting_structure": "a calculated one, made by putting other elements into a structure from the Materials Project or the Crystallography Open Database and relaxing it with the learned potential PET-OMat", "slab": {"atoms": 28, "thickness_A": 25.1, "surface_cell": {"a": 3.91, "b": 6.77, "gamma": 90.0}}}, "values": {"surface_energy_J_per_m2": 0.14, "cleavage_energy_meV_per_A2": 17.9, "ionisation_energy_eV": 6.56, "electron_affinity_eV": 4.93, "ionisation_energy_hse06_eV": 6.9, "electron_affinity_hse06_eV": 4.76, "gap_at_face_eV": 1.64, "tensile_surface_stress_averaged_over_directions_N_per_m": 0.2, "outer_atoms_move_out_from_slab_middle_A": {"Se": 0.02}}, "ground_state": {"method": "r²SCAN+rVV10", "program": "dft", "energy_above_hull_meV_per_atom": 13, "magnetic_order": "none"}, "run_times": {"this_property": ["The learned potential PET-OMat, first guess at the structure, which DFT may not use (14 atoms): 13 s on 4 vCPUs (AMD EPYC).", "The learned potential PET-OMat, screening and relaxations of candidate slabs (at most 128 atoms, 16 faces): 8.6 min on 16 vCPUs (AMD EPYC).", "r²SCAN+rVV10 relaxation in a fixed cell, 2 runs (15 k-points, cell with vacuum): 9 s (14 atoms, 5 steps) and 11 s (28 atoms, 2 steps) on 16 vCPUs.", "r²SCAN+rVV10 single point, 3 runs (14 atoms): from 14 s (8 k-points, cell with vacuum) to 18 s (18 k-points, cell with vacuum) on 4 vCPUs (Intel Xeon), summing to 48 s.", "r²SCAN+rVV10 single point (28 atoms, 18 k-points, cell with vacuum): 11 s on 16 vCPUs (Intel Xeon).", "r²SCAN+rVV10 single point with band energies (28 atoms, 18 k-points, bands at 26 k-points, cell with vacuum): 30 s on 16 vCPUs (Intel Xeon).", "r²SCAN+rVV10 single point with band energies, 2 runs (14 atoms, 30 k-points, bands at 1 k-point): 14 to 15 s each on 4 vCPUs (Intel Xeon).", "HSE06 single point with band energies (14 atoms, 30 k-points, bands at 2 k-points): 32 s on 16 vCPUs (AMD EPYC).", "HSE06 single point (14 atoms, 8 k-points, cell with vacuum): 29 s on 16 vCPUs (Intel Xeon).", "Together these used 2.9 vCPU-hours."]}}